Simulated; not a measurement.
{"formula": "YbPt2Si", "space_group": "Pnma", "property": "orbital make-up of the electronic states", "method": {"name": "r²SCAN, with Löwdin's projections of the states", "program": "our DFT code", "known_error": "In our tests on 61 crystals, our DFT code and VASP agreed within 0.05 eV on a centre and 1 point on a share nine times in ten, but another choice of orbitals often changes a share by 10 to 60% of itself, and typically moves a centre by 0.1 eV, or by 0.3 for an early metal's d and 0.7 for a metal's p."}, "notes": ["Our DFT code projects the states on free atoms' orbitals, made orthogonal by Löwdin's method, and our own script averages over energy, so counts and shares are approximate.", "A shell's centre is the mean energy of the middle 80% of its filled states, over all its element's atoms, and its marks are the means around their 10% and 90% points. Its count includes its share of the bonds, so a formally empty shell has one too.", "Energies are from the Fermi level, and states are counted down to −12 eV, or −17 for Yb 5d and Si 3p. A shell may have gaps between its marks, so its centre is a mean and needn't be a level. Weight in a distant band can pull a mark far out, and the centre too.", "Densities of states are of both spins, and are converged to about 5%, except beside narrow peaks and in dips. Those at the Fermi level are averaged over about 0.1 eV, so beside a steep edge they take in its tail.", "The rest of the states lies in shells that aren't named, such as most elements' outer s, or in no orbital, as between the atoms. Most metals' empty p shells aren't projected on, so their neighbours' counts and shares take in part of that weight.", "The d shell of Yb is wide enough to take in part of the neighbours' states, so its weight in the filled states and at the Fermi level can be too high.", "These states are calculated without spin–orbit coupling, which would split Pt 5d and Yb 4f.", "The remaining notes are on the crystal's structure and ground state.", "A real form can lie above another if it is made at high pressure or temperature. DFT can also misrank two forms, as r²SCAN puts rutile above anatase, and hcp Co above bcc.", "r²SCAN binds trivalent Yb too weakly, by about 0.6 eV for each Yb atom beyond its usual error, and divalent YbCl₂ by 0.4, in our tests against measurement. It also puts Yb's filled 4f levels too high, which narrows the gap of a compound of divalent Yb or closes it.", "r²SCAN can give a metal moments that are too large, or that the real one lacks, and can choose the wrong order."], "caution": "The crystal's structure or ground state is in some doubt; see the notes after the results.", "values": {"filled_shells": {"Yb 5d": {"electrons_per_atom": 2.1, "centre_eV": -3.91, "lower_mark_eV": -9.0, "upper_mark_eV": -0.6}, "Yb 4f": {"electrons_per_atom": 13.5, "centre_eV": -0.83, "lower_mark_eV": -1.2, "upper_mark_eV": -0.4}, "Pt 5d": {"electrons_per_atom": 9.0, "centre_eV": -3.72, "lower_mark_eV": -5.8, "upper_mark_eV": -1.7}, "Si 3p": {"electrons_per_atom": 2.8, "centre_eV": -4.33, "lower_mark_eV": -6.9, "upper_mark_eV": -0.8}}, "states_at_the_fermi_level_per_eV_per_atom": 1.33, "mean_states_per_eV_per_atom_in_ranges_from_the_fermi_level": {"−1.5 to 0 eV": 2.59, "−0.3 to 0 eV": 0.92, "0 to 0.3 eV": 0.62, "0 to 1.5 eV": 0.39}, "shares_at_the_fermi_level_percent": {"Yb 4f": 75, "Pt 5d": 8, "Yb 5d": 8, "Si 3p": 5, "the rest": 5}, "states_at_the_fermi_level_per_eV_per_atom_of_its_element": {"Yb 5d": 0.41, "Yb 4f": 3.98, "Pt 5d": 0.21, "Si 3p": 0.27}}, "structure": {"cell": {"a": 7.305, "b": 6.914, "c": 5.462}, "sites": [["Yb", "4c", 0.0231, 0.25, 0.1295], ["Pt", "8d", 0.1758, 0.052, 0.5979], ["Si", "4c", 0.3768, 0.25, 0.8701]], "relaxed_in": "r²SCAN", "starting_structure": "a measured one from the Crystallography Open Database"}, "ground_state": {"method": "r²SCAN", "program": "our DFT code", "energy_above_hull_meV_per_atom": 22, "magnetic_order": "antiferromagnetic", "kind_of_order_is_decided_in_this_method": false}, "notes_on_the_results": {"notes": ["Within 1.5 eV of the Fermi level the density of states, per eV and atom and averaged over about 0.1 eV, is highest (8.99) at −0.90 eV. It stays above half of that from −1.03 to −0.78 eV. Within 1.5 eV of the Fermi level it is lowest (0.23) at +1.40 eV.", "The remaining notes are on the crystal's structure and ground state.", "The crystal lies 22 meV per atom above another structure of this formula, one built by analogy with a form of CePt₂Si, in space group Cmcm.", "The magnetic order is undecided, since the lowest states are too close to rank with confidence."]}, "run_times": {"this_property": ["Our DFT code, r²SCAN single point with density of states (16 atoms, 175 k-points, 1,080-point k-mesh for the density of states, spin-polarised): 8.4 min on 16 vCPUs (AMD EPYC)."]}}